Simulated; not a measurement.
{"formula": "Cs4Ge(P2S6)2", "space_group": "C2/c", "property": "electric field gradients and quadrupole couplings", "method": {"name": "r²SCAN+rVV10", "program": "dft", "known_error": "In our tests on 74 crystals, 83 quadrupole couplings of various elements lay typically 10% from the measured ones, and within 25% four times in five, though small ones can be far off."}, "notes": ["The gradients are for atoms at rest. Vzz is the tensor's principal value of largest size. A coupling is the size of eQVzz/h, for the isotope's tabulated quadrupole moment Q (Stone, IAEA, INDC(NDS)-0833, 2021). A site's number counts its element's sites in the structure's order.", "The remaining notes are on the crystal's structure and ground state.", "The gap in r²SCAN+rVV10 is typically 20 to 30% too narrow, by our tests."], "caution": "Some of these results are doubtful; see the notes after them.", "values": {"sites": {"Cs1": {"Vzz_1e21_V_per_m2": -2.08, "asymmetry": 0.32, "isotope": "133Cs", "quadrupole_coupling_size_MHz": 0.173, "highest_NQR_line_MHz": 0.037}, "Cs2": {"Vzz_1e21_V_per_m2": -2.87, "asymmetry": 0.88, "isotope": "133Cs", "quadrupole_coupling_size_MHz": 0.238, "highest_NQR_line_MHz": 0.047}, "Ge": {"Vzz_1e21_V_per_m2": -3.49, "asymmetry": 0.67, "isotope": "73Ge", "quadrupole_coupling_size_MHz": 16.5, "highest_NQR_line_MHz": 2.65}, "P1": {"Vzz_1e21_V_per_m2": 5.39, "asymmetry": 0.41}, "P2": {"Vzz_1e21_V_per_m2": 6.53, "asymmetry": 0.27}, "S1": {"Vzz_1e21_V_per_m2": 18.6, "asymmetry": 0.21, "Vzz_axis": "towards a neighbouring P", "isotope": "33S", "quadrupole_coupling_size_MHz": 31.2, "highest_NQR_line_MHz": 15.7}, "S2": {"Vzz_1e21_V_per_m2": 18.4, "asymmetry": 0.18, "Vzz_axis": "towards a neighbouring P", "isotope": "33S", "quadrupole_coupling_size_MHz": 30.8, "highest_NQR_line_MHz": 15.5}, "S3": {"Vzz_1e21_V_per_m2": -18.7, "asymmetry": 0.44, "Vzz_axis": "at 89° to its shortest bond (to P)", "isotope": "33S", "quadrupole_coupling_size_MHz": 31.4, "highest_NQR_line_MHz": 16.2}, "S4": {"Vzz_1e21_V_per_m2": -17.7, "asymmetry": 0.57, "Vzz_axis": "at 89° to its shortest bond (to P)", "isotope": "33S", "quadrupole_coupling_size_MHz": 29.8, "highest_NQR_line_MHz": 15.7}, "S5": {"Vzz_1e21_V_per_m2": 18.5, "asymmetry": 0.18, "Vzz_axis": "towards a neighbouring P", "isotope": "33S", "quadrupole_coupling_size_MHz": 31.1, "highest_NQR_line_MHz": 15.6}, "S6": {"Vzz_1e21_V_per_m2": 18.6, "asymmetry": 0.26, "Vzz_axis": "towards a neighbouring P", "isotope": "33S", "quadrupole_coupling_size_MHz": 31.2, "highest_NQR_line_MHz": 15.8}}}, "structure": {"cell": {"a": 12.556, "b": 8.243, "c": 24.201, "beta": 101.78}, "sites": [["Cs", "8f", 0.0923, 0.0553, 0.1881], ["Cs", "8f", 0.1907, 0.4873, 0.551], ["Ge", "4e", 0, 0.5008, 0.25], ["P", "8f", 0.0839, 0.3156, 0.869], ["P", "8f", 0.1449, 0.4282, 0.3854], ["S", "8f", 0.0471, 0.2952, 0.4211], ["S", "8f", 0.0576, 0.2259, 0.9401], ["S", "8f", 0.0708, 0.3709, 0.6851], ["S", "8f", 0.1382, 0.3514, 0.2976], ["S", "8f", 0.1746, 0.1934, 0.8249], ["S", "8f", 0.201, 0.0593, 0.5766]], "relaxed_in": "r²SCAN+rVV10", "starting_structure": "a calculated one from the Materials Project"}, "ground_state": {"method": "r²SCAN+rVV10", "program": "dft", "energy_above_hull_meV_per_atom": 0, "magnetic_order": "none"}, "notes_on_the_results": {"notes": ["By Löwdin's projections, S1's p orbital along the axis of Vzz holds 1.16 electrons, and the two across it 1.69 each on average; S3's p orbital along the axis of Vzz holds 1.79 electrons, and the two across it 1.31 each on average; S6's p orbital along the axis of Vzz holds 1.15 electrons, and the two across it 1.68 each on average. These counts move charge from anions to cations, so they compare only between sites with like neighbours, and to about 0.03 electron. In our tests such counts followed large changes of a gradient, but not always those of about 10%.", "Where the asymmetry is near 1, Vzz's sign and axis say little."]}, "run_times": {"this_property": ["r²SCAN+rVV10 single point with electric field gradients (42 atoms, 36 k-points): 31 s on 16 vCPUs (AMD EPYC).", "r²SCAN+rVV10 single point (42 atoms, 36 k-points): 51 s on 16 vCPUs (AMD EPYC).", "Together these used 22 vCPU-minutes."]}}